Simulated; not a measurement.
{"formula": "KCdPO4", "space_group": "Cmcm", "property": "electric field gradients and quadrupole couplings", "method": {"name": "r²SCAN", "program": "dft", "known_error": "In our tests on 74 crystals, 83 quadrupole couplings of various elements lay typically 10% from the measured ones, and within 25% four times in five, though small ones can be far off."}, "notes": ["The gradients are for atoms at rest. Vzz is the tensor's principal value of largest size. A coupling is the size of eQVzz/h, for the isotope's tabulated quadrupole moment Q (Stone, IAEA, INDC(NDS)-0833, 2021). A site's number counts its element's sites in the structure's order.", "The remaining notes are on the crystal's structure and ground state.", "The gap in r²SCAN is typically 20 to 30% too narrow, by our tests."], "caution": "The crystal's structure or ground state is in some doubt; see the notes after the results.", "structure": {"cell": {"a": 5.553, "b": 9.159, "c": 7.375}, "sites": [["K", "4c", 0, 0.3219, 0.25], ["Cd", "4a", 0, 0, 0], ["P", "4c", 0, 0.6726, 0.25], ["O", "8f", 0, 0.2297, 0.5814], ["O", "8g", 0.2283, 0.5729, 0.25]], "relaxed_in": "r²SCAN", "starting_structure": "a calculated one, made by putting other elements into a structure from the Materials Project or the Crystallography Open Database and relaxing it with the learned potential PET-OMat"}, "values": {"sites": {"K": {"Vzz_1e21_V_per_m2": 2.37, "asymmetry": 0.37, "Vzz_axis": "along a", "isotope": "39K", "quadrupole_coupling_size_MHz": 3.46, "highest_NQR_line_MHz": 1.77}, "Cd": {"Vzz_1e21_V_per_m2": -13.4, "asymmetry": 0.41}, "P": {"Vzz_1e21_V_per_m2": -0.66, "asymmetry": 0.63}, "O1": {"Vzz_1e21_V_per_m2": 10.3, "asymmetry": 0.14, "isotope": "17O", "quadrupole_coupling_size_MHz": 6.35, "highest_NQR_line_MHz": 1.9}, "O2": {"Vzz_1e21_V_per_m2": 9.23, "asymmetry": 0.6, "isotope": "17O", "quadrupole_coupling_size_MHz": 5.72, "highest_NQR_line_MHz": 1.62}}}, "ground_state": {"method": "r²SCAN", "program": "dft", "energy_above_hull_meV_per_atom": 25, "magnetic_order": "none"}, "notes_on_the_results": {"notes": ["The remaining notes are on the crystal's structure and ground state.", "The crystal lies 25 meV per atom above another structure of this formula, one built by analogy with a form of KMnPO₄, in space group P-1."]}, "run_times": {"this_property": ["r²SCAN single point with electric field gradients (14 atoms, 192 k-points): 10 s on 4 vCPUs (Intel Xeon)."]}}